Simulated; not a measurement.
{"formula": "Ba5In6", "space_group": "P-6m2", "property": "relaxed structure and formation energy", "method": {"name": "r²SCAN", "program": "dft", "known_error": "On alloys and other crystals with few anions or none in our tests, it missed measured formation enthalpies by 0.05 eV per atom and volumes by 1.5% on average. Its competing phases and elements may have used any of our builds. Put on one zero, their energies agreed within 0.13 meV per atom in nine of ten, but about one magnetic run in fifty ended in another state."}, "notes": ["A learned potential took the relaxation's first steps, and DFT finished it. No distortion of lower symmetry was looked for, except any that an order of spins or orbitals brings, so the crystal may be unstable against one.", "The hull is built from a list of measured and predicted phases of these elements, in the same method. Most of those were relaxed by a learned potential and then loosely by DFT, which in a few left the potential's cell as it was.", "The states at the Fermi level are averaged over about 0.1 eV.", "A label such as Ba1 counts that element's sites, in the structure's order.", "The formation energy is relative to bcc Ba and tetragonal In."], "caution": "Some of these results are doubtful; see the notes after them.", "values": {"formation_energy_eV_per_atom": -0.557, "energy_above_hull_meV_per_atom": 43, "cohesive_energy_eV_per_atom": 2.79, "band_gap_eV": 0.0, "states_at_fermi_level_per_eV_per_atom": 0.57, "unenhanced_sommerfeld_coefficient_mJ_per_K2_per_mol_of_atoms": 1.35, "density_g_per_cm3": 5.6, "volume_Å3_per_atom": 37.1, "magnetic_order": "ferromagnetic", "kind_of_order_is_decided_in_this_method": false, "net_moment_μB_per_formula_unit": 0.83, "dimensions_of_bonding": 3, "is_polar": false, "nearest_neighbours_Å": {"In–In": 3.01, "Ba–In": 3.51}, "neighbours": {"Ba1": "5 In (2 at 3.51 and 3 at 3.67 Å) and 6 Ba at 4.37 Å", "Ba2": "10 In (3 at 3.69, 6 at 3.75 and 1 at 3.83 Å) and 4 Ba (3 at 3.95 and 1 at 3.98 Å)", "Ba3": "9 In (3 at 3.85, 3 at 3.87 and 3 at 4.37 Å) and 7 Ba (3 at 3.95, 3 at 4.37 and 1 at 4.73 Å)", "In1": "11 Ba (3 at 3.67, 2 at 3.83 and 6 at 4.37 Å)", "In2": "3 In at 3.01 Å and 7 Ba (1 at 3.51, 3 at 3.69 and 3 at 3.85 Å)", "In3": "6 In (2 at 3.01, 2 at 3.02 and 2 at 3.34 Å) and 6 Ba (4 at 3.75 and 2 at 3.87 Å) [icosahedron]"}, "lowest_mixture_of_other_formulas": [{"formula": "BaIn", "space_group": "Cmcm", "share_of_atoms": 0.727, "formation_energy_eV_per_atom": -0.579, "structure_is_from": "the Materials Project"}, {"formula": "BaIn2", "space_group": "Imma", "share_of_atoms": 0.273, "formation_energy_eV_per_atom": -0.655, "structure_is_from": "the Materials Project"}], "energy_above_that_mixture_meV_per_atom": 43}, "structure": {"cell": {"a": 6.36, "c": 11.651}, "sites": [["Ba", "1a", 0, 0, 0], ["Ba", "2h", "1/3", "2/3", 0.3291], ["Ba", "2i", "2/3", "1/3", 0.2031], ["In", "1c", "1/3", "2/3", 0], ["In", "2g", 0, 0, 0.3016], ["In", "3k", 0.8251, 0.1749, 0.5]], "relaxed_in": "r²SCAN", "before_relaxation": {"source": "a calculated one from the Open Quantum Materials Database", "space_group": "P-6m2", "cell": {"a": 6.336, "c": 11.654}, "sites": [["Ba", "1a", 0, 0, 0], ["Ba", "2h", "1/3", "2/3", 0.3269], ["Ba", "2i", "2/3", "1/3", 0.1988], ["In", "1c", "1/3", "2/3", 0], ["In", "2g", 0, 0, 0.2943], ["In", "3k", 0.8269, 0.1731, 0.5]]}}, "notes_on_the_results": {"notes": ["Another structure of this formula, one built by analogy with a form of Ba₅Ga₆, in space group P6_3/mcm, lies 2 meV per atom above the crystal, which counts as a tie, and its volume is about 8% larger.", "The relaxed crystal is itself among the listed phases, one from OQMD.", "The magnetic order is undecided, since the lowest states are too close to rank with confidence. DFT often gives a metal weak moments that the real one lacks, so this one's may not be real."]}, "run_times": {"relaxation_and_ground_state": ["The learned potential PET-MAD, first guess at the structure, which DFT may not use (11 atoms): 16 s on 4 vCPUs (AMD EPYC).", "r²SCAN single point, 4 runs (11 atoms): from 13 s (108 k-points, light settings) to 38 s (144 k-points, spin-polarised, light settings) on 4 vCPUs, summing to 1.8 min.", "r²SCAN single point, 3 runs (22 atoms, spin-polarised, light settings): from 18 s to 34 s (both of those: 72 k-points) on 16 vCPUs (AMD EPYC), summing to 82 s.", "r²SCAN relaxation, 4 runs (spin-polarised): from 34 s (11 atoms, 144 k-points, 5 steps) to 53 s (22 atoms, 192 k-points, 4 steps) on 16 vCPUs (AMD EPYC), summing to 2.8 min.", "r²SCAN single point with band energies (11 atoms, 384 k-points, bands at 84 k-points, spin-polarised): 60 s on 16 vCPUs (AMD EPYC).", "Together these used 90 vCPU-minutes."]}}